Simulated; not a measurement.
{"material": "amorphous Si₃N₄", "defect": "electrons trapped by the film itself, singly and as a closed-shell pair", "method": "These results are calculated by density functional theory, in the hybrid HSE06 unless a key names another functional. The film is modelled by 6 periodic cells, with no surface, which were chosen from 32 for a low energy, a wide gap and few dangling bonds. First learned NEP potentials quenched them from the melt at about 20 K/ps and a chosen density, with springs against gas molecules, and the learned PET-MAD-S 1.6 annealed those. r²SCAN then aged each by keeping whichever of over 100 local disturbances lowered it, and r²SCAN+rVV10 relaxed it to zero stress. Plain r²SCAN then relaxed its atoms once more. Each site is one cell, with the deepest trap that was found in it at each charge. A pair can lie elsewhere than a single carrier, or switch several bonds, so U needn't be one trap's. Our plane-wave PAW DFT code relaxed each charge at fixed volume and spin, first in r²SCAN (500 eV) from distorted starts and from the neighbouring charges' structures, and then in HSE06 (450 eV) from the best of those, at Γ. Spin–orbit coupling and zero-point motion are left out. Charged cells have Kumagai and Oba's correction, and vertical levels that of Gake et al., both in our own code, with the film's dielectric constants from perturbation theory in r²SCAN, at Γ in one to three of its cells.", "known_error": "In our tests, mostly on vacancies, H and main-group guests in oxides and nitrides, a site's thermodynamic level in HSE06 moved by 0.05 eV in VASP at the same structures (root mean square), by 0.2 in a cell four times as large, and by 0.2 with 60% more starts, which moved a mean of six sites by 0.1. Most hardly moved, and a few by 1 eV or more. Those starts moved HSE06's vertical levels by 0.4 eV, and formation energies in both HSE06 and r²SCAN by 0.2, apart from two sites in Si₃N₄. Where we compared them, HSE06's gaps of such cells lay from about 1.5 eV under measured ones (SiO₂ and AlN) to about 1 over (Nb₂O₅), so whether a level near an edge is in a real film's gap isn't settled.", "check_against_measurements": "We found no measured level of an identified defect in an amorphous nitride. In HSE06, eleven vertical levels in amorphous oxides were 0.9 eV from measured absorption, photoemission and detrapping energies (root mean square), which misses our bar of 0.6, though an absorption also has the attraction that these leave out. The error in a change was 1.2 eV, against 2.1 for predicting none. HSE06's thermodynamic levels in two silicate glasses failed against redox potentials in melts: under 80% of pairs were in order, and changes were worse than predicting none. A melt compensates each charge and these cells don't, and the errors follow the defect's charge, by about 1 eV for each unit.", "definitions": "A level is the Fermi level at which two relaxed charges are equal in energy, whatever barrier lies between them. A vertical level keeps the atoms of its first charge, and has no attraction between electron and hole. Each method's edges are its own highest filled and lowest empty levels of the same cell with nothing added. They can be tail states, and they and the film's own traps can lie on the miscoordinated atoms that a fast quench leaves. U is the level at which a charge gains an electron less that at which it loses one. A carrier counts as spread if under about half of it lies in a sphere of 15 atoms' volume. So small a cell can't hold a shallow, hydrogen-like state. A state with no unpaired electron is spin-restricted. Each method has its own state of each charge, which is the lowest that it found, except that one with a spread carrier has to be 0.7 eV lower to count. Charges that weren't tried can be lower, as the film itself can trap further carriers. A bond is any contact within 0.45 Å of the covalent radii's sum that no third atom bridges at over 80°. An atom's spin or share is that in its Voronoi cell.", "charges_tried": ["0", "−1", "−2"], "site": "5 of 6", "the_host_cells_atoms_by_number_of_bonds_in_r2scan": {"N": {"3": 62, "4": 2}, "Si": {"4": 46, "5": 2}}, "structure_before_relaxing_made_from_the_r2scan_host": {"lattice_angstrom": [[10.525, -0.231, 0.111], [-0.231, 10.888, -0.115], [0.111, -0.115, 10.634]], "positions_angstrom": {"N1": [6.14, 2.13, 5.63], "N2": [4.15, 8.65, 9.41], "N3": [0.0, 9.87, 6.11], "N4": [9.1, 1.1, 1.69], "N5": [2.66, 4.14, 2.03], "N6": [0.7, 3.73, 5.88], "N7": [0.6, 5.98, 2.21], "N8": [2.1, 9.37, 7.78], "N9": [10.3, 8.04, 4.06], "N10": [5.44, 8.87, 4.57], "N11": [0.12, 5.37, 7.87], "N12": [2.52, 6.54, 8.42], "N13": [10.25, 6.74, 10.46], "N14": [2.95, 8.1, 3.12], "N15": [2.86, 10.4, 5.28], "N16": [4.92, 2.4, 8.09], "N17": [0.61, 7.28, 6.35], "N18": [9.26, -0.08, 9.71], "N19": [9.66, 2.34, 9.97], "N20": [4.09, 3.38, 10.2], "N21": [3.01, 10.22, 1.38], "N22": [3.93, 6.18, 0.25], "N23": [1.98, 7.76, 0.43], "N24": [7.97, 9.68, 3.12], "N25": [8.22, 8.2, 5.68], "N26": [0.35, 0.19, 3.72], "N27": [6.12, 10.61, 1.55], "N28": [1.26, 1.12, 6.49], "N29": [5.15, 4.62, 6.05], "N30": [10.47, 2.83, 3.38], "N31": [7.03, 5.16, 3.85], "N32": [1.1, 1.26, 0.99], "N33": [8.49, 5.02, 9.68], "N34": [3.44, 2.35, 5.84], "N35": [2.41, 1.85, 3.49], "N36": [1.78, 5.57, 4.56], "N37": [8.13, 8.81, 0.47], "N38": [6.83, 9.54, 8.66], "N39": [6.42, 5.4, 0.99], "N40": [5.69, 7.95, 1.97], "N41": [5.95, 7.3, 7.39], "N42": [8.55, 3.98, 1.61], "N43": [3.24, 7.78, 5.89], "N44": [8.38, 3.35, 5.62], "N45": [6.32, 7.19, 10.03], "N46": [8.67, 6.76, 2.26], "N47": [4.72, 10.14, 7.23], "N48": [7.15, 2.58, 10.06], "N49": [4.84, 0.74, 3.73], "N50": [4.03, 1.66, 1.36], "N51": [7.44, 1.88, 3.26], "N52": [3.21, 0.65, 9.47], "N53": [7.64, 5.71, 6.67], "N54": [7.04, 10.66, 5.75], "N55": [5.97, 4.81, 8.76], "N56": [2.23, 3.36, 8.13], "N57": [9.67, 5.49, 4.77], "N58": [7.55, 1.21, 7.78], "N59": [4.93, 3.42, 3.47], "N60": [4.44, 6.27, 3.86], "N61": [1.66, 4.91, 10.36], "N62": [8.75, 7.65, 8.43], "N63": [0.15, 9.09, 1.59], "N64": [9.34, 1.27, 5.51], "Si65": [6.0, 5.54, 7.22], "Si66": [1.6, 10.38, 6.49], "Si67": [8.34, 9.19, 9.41], "Si68": [9.95, 9.41, 3.14], "Si69": [3.11, 4.68, 0.42], "Si70": [2.07, 8.8, 1.75], "Si71": [3.39, 1.04, 4.69], "Si72": [2.76, 0.76, 0.57], "Si73": [5.68, 3.25, 9.38], "Si74": [6.94, 5.61, 9.91], "Si75": [6.44, 10.62, 7.35], "Si76": [1.4, 4.75, 3.05], "Si77": [4.68, 0.23, 2.08], "Si78": [8.56, 3.54, 10.53], "Si79": [7.62, 5.35, 2.2], "Si80": [7.73, 0.42, 2.46], "Si81": [8.31, 1.43, 9.26], "Si82": [0.03, 0.45, 5.46], "Si83": [3.52, 10.02, 8.53], "Si84": [10.05, 1.04, 0.24], "Si85": [0.92, 6.4, 0.55], "Si86": [4.72, 7.88, 3.34], "Si87": [3.43, 2.38, 8.95], "Si88": [5.4, 6.75, 0.8], "Si89": [5.9, 2.08, 3.99], "Si90": [7.67, 7.37, 7.05], "Si91": [4.92, 2.91, 6.47], "Si92": [7.75, 1.63, 6.09], "Si93": [7.14, 9.31, 4.81], "Si94": [3.21, 7.25, 9.87], "Si95": [9.61, 6.15, 8.97], "Si96": [9.91, 2.84, 5.18], "Si97": [3.59, 2.8, 2.58], "Si98": [9.41, 7.81, 1.01], "Si99": [4.15, 9.3, 5.74], "Si100": [8.1, 4.95, 5.23], "Si101": [0.47, 5.53, 5.91], "Si102": [5.34, 4.91, 4.3], "Si103": [8.87, 2.61, 2.54], "Si104": [2.08, 7.7, 7.17], "Si105": [0.91, 1.52, 2.78], "Si106": [9.96, 6.51, 3.39], "Si107": [2.89, 6.87, 4.43], "Si108": [6.92, 9.07, 1.65], "Si109": [1.61, 4.97, 8.63], "Si110": [10.02, 8.13, 5.72], "Si111": [5.72, 8.21, 8.82], "Si112": [1.89, 2.71, 6.55]}}, "gap_in_hse06_ev": 4.1, "gap_in_r2scan_ev": 3.12, "levels": [{"charges": "0/−1", "above_valence_edge_in_hse06_ev": 2.92, "below_conduction_edge_in_hse06_ev": 1.19, "above_valence_edge_in_r2scan_ev": 2.22}, {"charges": "−1/−2", "above_valence_edge_in_hse06_ev": 3.09, "below_conduction_edge_in_hse06_ev": 1.01, "above_valence_edge_in_r2scan_ev": 2.43}, {"charges": "0/−2", "above_valence_edge_in_hse06_ev": 3.01, "below_conduction_edge_in_hse06_ev": 1.1, "above_valence_edge_in_r2scan_ev": 2.33}], "vertical_levels": [{"from_charge": "−1", "to_charge": "0", "above_valence_edge_in_hse06_ev": 1.8, "below_conduction_edge_in_hse06_ev": 2.3}, {"from_charge": "−2", "to_charge": "−1", "above_valence_edge_in_hse06_ev": 1.29, "below_conduction_edge_in_hse06_ev": 2.81}], "u_by_charge_in_hse06_ev": {"−1": 0.17}, "states_in_hse06": [{"charge": "0", "unpaired_electrons": 0, "lowest_of_the_charges_tried_at_fermi_levels": "below 2.92 eV", "unpaired_electrons_tried_in_either_method": [0], "starts": {"HSE06": 1, "r²SCAN": 2}, "largest_force_ev_per_angstrom": 0.042}, {"charge": "−1", "unpaired_electrons": 1, "carriers": "bound", "lowest_of_the_charges_tried_at_fermi_levels": "above 2.92 eV and below 3.09 eV", "correction_included_in_hse06_ev": 0.21, "atoms_with_most_spin": [{"atom": "Si76", "spin": 0.57, "bonds": "N at 1.75, N at 1.76, N at 1.78 Å"}], "other_minima": [{"uncorrected_energy_over_this_in_hse06_ev": 0.57, "unpaired_electrons": 1}, {"uncorrected_energy_over_this_in_hse06_ev": 1.01, "unpaired_electrons": 1}, {"uncorrected_energy_over_this_in_hse06_ev": 1.69, "unpaired_electrons": 1}], "unpaired_electrons_tried_in_either_method": [1], "starts": {"HSE06": 6, "r²SCAN": 13}, "largest_force_ev_per_angstrom": 0.012, "relaxed_positions_of_atoms_that_moved_over_0.15_angstrom": {"N4": [8.96, 1.03, 1.61], "N5": [2.83, 4.26, 2.02], "N30": [10.21, 2.56, 3.42], "N36": [1.84, 5.72, 4.66], "N64": [9.34, 1.27, 5.68], "Si76": [1.59, 4.84, 3.13]}}, {"charge": "−2", "unpaired_electrons": 0, "carriers": "bound", "lowest_of_the_charges_tried_at_fermi_levels": "above 3.09 eV", "correction_included_in_hse06_ev": 0.81, "shortest_new_or_shortened_unbridged_contacts_between_the_films_cations": ["Si96–Si103 at 2.34 Å"], "trapped_pairs": [{"what": "a pair of electrons", "mainly_on": [{"atom": "N30", "share": 0.22, "bonds": "Si at 1.73, Si at 1.74, Si at 1.84 Å"}, {"atom": "Si103", "share": 0.17, "bonds": "N at 1.75, N at 1.84, N at 1.88, N at 1.99, Si at 2.34 Å"}, {"atom": "Si96", "share": 0.17, "bonds": "N at 1.70, N at 1.72, N at 1.76, Si at 2.34 Å"}, {"atom": "N44", "share": 0.11, "bonds": "Si at 1.68, Si at 1.70, Si at 1.84 Å"}]}], "unpaired_electrons_tried_in_either_method": [0], "starts": {"HSE06": 1, "r²SCAN": 21}, "largest_force_ev_per_angstrom": 0.022, "relaxed_positions_of_atoms_that_moved_over_0.15_angstrom": {"N4": [9.22, 1.17, 1.84], "N5": [2.86, 4.22, 2.01], "N6": [0.57, 3.69, 5.77], "N30": [10.96, 2.98, 2.74], "N32": [1.16, 1.13, 0.88], "N44": [8.22, 3.38, 5.96], "Si76": [1.42, 4.62, 2.91], "Si96": [9.61, 2.89, 5.14], "Si103": [9.14, 2.76, 2.85], "Si105": [1.0, 1.57, 2.64]}}]}